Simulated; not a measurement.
{"formula": "Cr5Ir6Al", "space_group": "Immm", "property": "magnetic ground state among collinear orders", "method": {"name": "r²SCAN", "program": "dft", "known_error": "On metals of V to Ni other than oxides and halides in our tests, it told rightly whether a magnet has a net moment or is an antiferromagnet in 82 of 96, made strong magnets' net moments 14% too large on average, and gave moments to 13 of 22 that have no magnetic order. Its competing phases and elements may have used any of our builds. Put on one zero, their energies agreed within 0.13 meV per atom in nine of ten, but about one magnetic run in fifty ended in another state."}, "notes": ["The moments are spins alone, and a site's is that within a sphere whose radius is about 0.4 of its atom's shortest bond.", "A label such as Cr1 counts that element's sites, in the structure's order.", "The values with spin–orbit coupling rest on a further run, with no atom moved and the spins started along c. All the others leave it out.", "r²SCAN puts the magnetic metals Cr, Fe and Co too low in energy beside many of their compounds, so one that has been made can seem unstable, most of all where that element is among its competing phases.", "Plain r²SCAN's moments in the antiferromagnetic metals that we tested were about right where the measured ones are large, but 1 to 2 μB too high where those are about 2 μB or less. Plain r²SCAN also gives moments, small or large, to many metals that have no magnetic order.", "r²SCAN's large moments on Cr made several metals' volumes over 5% too large in our tests."], "caution": "Some of these results are doubtful; see the notes after them.", "values": {"magnetic_order": "antiferromagnetic", "kind_of_order_is_decided_in_this_method": true, "net_moment_μB_per_formula_unit": 0.0, "site_moments_μB": {"Cr1": [2.62, -2.62], "Cr2": [2.4, -2.4], "Cr3": [2.67, -2.67], "Ir1": [0.04, -0.04]}, "with_spin_orbit": {"sizes_of_spin_moments_μB": {"Cr": {"from": 2.39, "to": 2.67}}}, "without_it_on_the_same_k_points": {"sizes_of_spin_moments_μB": {"Cr": {"from": 2.4, "to": 2.67}}}, "list_of_orders": [{"order": "the ground state's order (spins opposed in all of the Cr1–Cr3 pairs at 2.69 Å, all of the Cr2–Cr3 pairs at 2.77 Å and none at 3.51 Å)", "energy_meV_per_magnetic_atom": -253}, {"order": "spins opposed in half of the Cr1–Cr3 pairs at 2.69 Å, all of the Cr2–Cr3 pairs at 2.77 Å and none at 3.51 Å", "energy_meV_per_magnetic_atom": -165}, {"order": "spins opposed in all of the Cr1–Cr3 pairs at 2.69 Å, all of the Cr2–Cr3 pairs at 2.77 Å and all at 3.51 Å", "energy_meV_per_magnetic_atom": -161}, {"order": "parallel spins", "energy_meV_per_magnetic_atom": 0}]}, "structure": {"cell": {"a": 3.963, "b": 6.985, "c": 11.817}, "sites": [["Cr", "2a", 0, 0, 0], ["Cr", "4i", 0, 0, 0.3171], ["Cr", "4j", 0.5, 0, 0.1539], ["Ir", "4h", 0, 0.2267, 0.5], ["Ir", "8l", 0, 0.2629, 0.1673], ["Al", "2d", 0.5, 0, 0.5]], "relaxed_in": "r²SCAN", "starting_structure": "a calculated one from the Alexandria database"}, "ground_state": {"method": "r²SCAN", "program": "dft", "energy_above_hull_meV_per_atom": 25}, "notes_on_the_results": {"notes": ["By their coarse meshes of k-points, the list's energies can be several meV off.", "Spins are opposed in all of the Cr1–Cr3 pairs at 2.69 Å and in all of the Cr2–Cr3 pairs at 2.77 Å. The spins form alternating (100) layers, 2.0 Å apart.", "This is the lowest state found from 34 collinear starts. The list's distances and energies, per Cr, are from rougher runs with fewer k-points, on one structure close to the final one. With the two compared states relaxed and with the full k-points, this state lies 204 meV per Cr below parallel spins. The list leaves out further states, from −150 up."]}}